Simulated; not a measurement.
{"material": "amorphous SiO₂/largely crystalline HfO₂ with an oxide layer of 75% Mo and 25% Ti", "family": "dipole layers between amorphous silica and largely crystalline hafnia", "design": {"dopant": "Mo", "codopant": "Ti", "share": 25}, "added_cations_1e14_per_cm2": {"Mo": 5.44, "Ti": 1.81}, "method": "Learned potentials made this structure. NEP89 quenched the two films, and PET-MAD relaxed them, and then, with every mass set to 25 u, melted the middle of the stack at 5000 K, held it at 3200 K for 4.5 ps, cooled it to 1400 K in 9 ps and then to 100 K, and relaxed it. r²SCAN at 500 eV (PAW, Γ point, dipole correction) then relaxed it for up to 12 steps, towards 0.12 eV/Å. Atoms tagged 0 stayed where the potentials put them, and those tagged 2 moved as one body. The undoped stacks' and crystalline oxides' values were calculated beforehand in the DFT code, with the same PAW files. A threshold shift is the vacuum step of a blank, which is the same stack with a layer of HfO₂, less this stack's.", "check_against_measurements": "This method missed its check: for six elements, differences between mean shifts were 0.32 V off, where 0.25 was allowed and predicting no change gives 0.44. That supports a large change's direction, and not its size. The other quantities are unchecked. No measured shift was compared for Mo. Measured with Ti alone, in other stacks: about +0.25 V for 1 nm of its oxide (Maeng et al., Applied Physics Letters 96, 082905, 2010).", "limits": "There is no silicon channel, gate metal or fixed charge, and the layer was put at the interface by hand. The potentials have no explicit long-range electrostatics. PET-MAD's energies favour large dipoles more than r²SCAN's do, so it probably exaggerates differences between layers. The slab's free faces can set its gap. The melt's height is fixed by an assumed volume for each oxide, which the added thickness mostly repeats.", "note": "This is one small glass. Its step scatters from glass to glass by 0.6 to 1.2 V, depending on the layer, so only the mean of many is a prediction. A state's shares are as the DFT code divides it among the atoms, and another division would give other shares.", "zero_of_the_shifts": "The blank only adds HfO₂ to HfO₂, which should shift nothing, yet its vacuum step lies 0.26 ± 0.05 V from that of the stack with no layer, for an unknown cause. So the zero of these shifts is unsure by about that much, and those from the blank were mostly more negative than the measured ones.", "threshold_shift_of_all_cells_V": {"mean": -0.298, "standard_error": 0.073, "cells": 119, "mean_from_the_stack_with_no_layer": -0.015}, "r2SCAN": {"vacuum_step_hafnia_less_silica_eV": -1.467, "slab_gap_eV": 2.435, "highest_filled_state_shares": {"O": 0.95, "Si": 0.0, "Hf": 0.03, "Ti": 0.01, "Mo": 0.01}, "lowest_empty_state_shares": {"O": 0.37, "Si": 0.0, "Hf": 0.05, "Ti": 0.0, "Mo": 0.58}, "threshold_shift_V": 0.551, "largest_force_left_eV_per_angstrom": 0.076, "dopants": {"Mo": {"effective_coordination_number": 4.37, "oxygen_bond_angstrom": 1.814, "share_of_its_oxygens_on_Si": 0.3, "share_of_its_oxygens_on_Hf": 0.56}, "Ti": {"effective_coordination_number": 4.53, "oxygen_bond_angstrom": 1.879, "share_of_its_oxygens_on_Si": 0.0, "share_of_its_oxygens_on_Hf": 0.82}}, "Si_O_Si_bridges": 44, "oxygens_on_one_Si": 8, "O_O_bonds": 0}, "structure_from_the_learned_potentials": {"cell_angstrom": [10.5, 10.5, 31.0], "elements": "O O O O O O O O O O Si O O Si O Si O Si Si Si O O Si O Si Si O O O O O O O O O Si Si Si Si O O O O Si Si Si Si O O O O O O Si O Si Si Si O Si Si O O O Si O O O O O O O O O Hf O O Hf O O O O Hf Hf O Hf Hf O O O O O O O Hf Hf Hf O O O Hf O O O O Hf O O O O O Hf Hf O O O O Hf O O O Hf Hf O O Hf Hf O O O Hf O Hf O O Hf Hf O Hf O Hf O O O O O O O O O Ti Mo O O Mo O Mo O O Mo O O O O Mo O Ti O O O O O Mo O", "tags": "111111010110011001101100110001111110100000001100101011010100010101000000212212122222111121121111122112211112221212222211212122112222211111212211111111111111111111111111111111", "positions_angstrom": [[1.605, 5.438, 12.152], [3.62, 6.84, 12.892], [9.305, 9.82, 11.013], [1.163, 0.508, 10.381], [9.658, 5.277, 11.459], [9.554, 3.6, 13.861], [4.453, 9.65, 7.073], [0.825, 2.954, 19.538], [8.537, 1.467, 6.624], [8.336, 7.341, 10.593], [3.212, 5.514, 12.07], [7.376, 3.233, 5.312], [0.946, 4.693, 7.313], [3.393, 2.639, 12.95], [5.77, 0.091, 10.88], [6.876, 3.673, 9.235], [5.668, 2.308, 6.836], [5.224, 0.172, 12.395], [1.232, 2.122, 10.634], [7.638, 4.477, 6.352], [7.463, 4.768, 10.251], [6.968, 2.125, 9.733], [7.037, 1.801, 6.097], [3.736, 7.984, 9.132], [9.888, 2.273, 13.001], [10.321, 10.253, 9.846], [4.227, 7.091, 6.725], [0.634, 2.072, 6.905], [2.06, 8.692, 7.207], [5.988, 7.552, 13.648], [3.82, 4.192, 12.803], [3.771, 5.694, 10.533], [6.423, 10.44, 13.453], [10.37, 2.507, 11.47], [0.074, 7.675, 11.924], [10.15, 5.696, 7.337], [9.083, 8.342, 11.672], [1.544, 3.213, 7.643], [5.978, 0.838, 9.484], [6.539, 0.26, 5.72], [0.088, 8.867, 9.039], [5.784, 6.479, 8.702], [7.687, 3.846, 7.85], [4.573, 2.698, 7.962], [4.827, 7.858, 12.59], [4.69, 6.879, 9.855], [0.469, 8.68, 7.457], [9.09, 5.178, 6.212], [5.427, 7.58, 11.105], [5.279, 3.87, 8.877], [4.272, 9.39, 12.648], [10.352, 9.984, 6.681], [2.394, 2.383, 11.714], [7.651, 0.731, 14.158], [9.738, 0.863, 8.812], [0.169, 6.128, 12.406], [5.798, 6.813, 7.095], [8.727, 5.804, 10.248], [4.536, 1.378, 8.918], [9.944, 0.983, 7.211], [3.575, 8.362, 7.543], [7.235, 4.892, 14.147], [6.461, 5.6, 6.266], [2.859, 2.331, 14.498], [6.073, 9.755, 6.936], [4.614, 1.617, 12.72], [9.519, 5.755, 8.83], [6.605, 8.215, 6.784], [3.15, 3.108, 7.302], [6.627, 10.364, 8.352], [1.504, 2.949, 9.23], [10.481, 7.232, 6.94], [4.708, 1.402, 23.871], [0.504, 1.517, 13.924], [1.206, 8.123, 25.261], [1.203, 9.377, 23.678], [6.87, 2.726, 21.554], [6.454, 5.538, 24.16], [2.988, 3.034, 21.17], [1.208, 6.651, 23.873], [6.454, 4.164, 25.631], [8.202, 9.379, 23.678], [9.955, 5.54, 24.161], [4.707, 2.871, 25.262], [0.032, 8.088, 21.497], [1.249, 9.694, 21.442], [5.175, 9.989, 18.109], [3.491, 3.525, 18.284], [8.205, 6.654, 23.87], [8.44, 1.814, 17.178], [3.17, 5.62, 21.954], [1.208, 4.126, 23.681], [6.527, 1.173, 18.504], [6.314, 5.176, 22.118], [9.658, 3.27, 18.23], [8.696, 8.522, 21.728], [2.669, 2.025, 19.3], [2.957, 1.724, 25.688], [2.955, 4.165, 25.639], [2.945, 0.185, 22.088], [8.161, 4.551, 21.427], [9.951, 1.725, 25.688], [2.957, 6.975, 25.688], [2.923, 8.313, 21.204], [3.663, 6.177, 19.274], [1.592, 9.688, 17.761], [9.937, 5.287, 22.089], [6.455, 9.415, 25.636], [8.206, 1.407, 23.862], [4.706, 6.654, 23.869], [0.41, 5.119, 17.782], [9.953, 0.289, 24.161], [0.831, 3.824, 21.461], [6.454, 6.972, 25.688], [9.955, 6.975, 25.687], [4.711, 9.378, 23.676], [4.702, 4.126, 23.68], [2.955, 0.289, 24.161], [4.281, 0.584, 19.741], [9.931, 0.122, 22.074], [1.204, 1.402, 23.878], [5.041, 3.604, 21.686], [4.707, 8.123, 25.26], [5.96, 6.266, 18.071], [2.956, 9.416, 25.63], [8.205, 2.873, 25.257], [4.676, 9.844, 21.335], [8.63, 4.351, 19.5], [8.205, 4.131, 23.675], [6.46, 1.722, 25.685], [8.204, 8.123, 25.262], [9.954, 4.166, 25.632], [6.458, 0.286, 24.16], [1.142, 5.559, 20.31], [10.006, 9.975, 17.911], [7.034, 7.52, 19.052], [8.304, 1.254, 21.317], [1.555, 0.087, 19.673], [1.205, 2.875, 25.265], [0.415, 2.596, 16.408], [2.956, 5.537, 24.165], [9.95, 9.416, 25.633], [7.781, 6.978, 20.884], [9.003, 1.628, 19.513], [6.028, 8.816, 15.89], [5.464, 8.696, 19.861], [0.668, 7.764, 16.672], [3.482, 9.142, 17.66], [8.311, 8.462, 13.049], [8.291, 9.8, 20.274], [4.876, 4.74, 18.365], [0.209, 6.84, 18.062], [8.798, 4.407, 16.448], [1.378, 7.809, 19.145], [8.776, 5.03, 14.79], [8.223, 10.063, 15.122], [1.487, 1.53, 15.543], [5.145, 0.935, 16.514], [5.964, 3.662, 17.107], [6.534, 2.023, 16.84], [2.292, 1.184, 17.397], [9.59, 2.843, 21.72], [10.16, 6.063, 13.956], [5.492, 4.233, 19.893], [7.252, 8.385, 14.748], [6.431, 0.117, 22.018], [8.496, 0.125, 18.408], [9.013, 7.163, 18.431], [7.164, 9.256, 17.999], [8.112, 7.019, 15.456], [1.259, 10.288, 15.696], [7.056, 1.978, 15.032], [2.59, 6.592, 20.552], [8.572, 1.346, 12.998]]}, "structure_after_r2SCAN": {"cell_angstrom": [10.5, 10.5, 31.0], "elements": "O O O O O O O O O O Si O O Si O Si O Si Si Si O O Si O Si Si O O O O O O O O O Si Si Si Si O O O O Si Si Si Si O O O O O O Si O Si Si Si O Si Si O O O Si O O O O O O O O O Hf O O Hf O O O O Hf Hf O Hf Hf O O O O O O O Hf Hf Hf O O O Hf O O O O Hf O O O O O Hf Hf O O O O Hf O O O Hf Hf O O Hf Hf O O O Hf O Hf O O Hf Hf O Hf O Hf O O O O O O O O O Ti Mo O O Mo O Mo O O Mo O O O O Mo O Ti O O O O O Mo O", "tags": "111111010110011001101100110001111110100000001100101011010100010101000000212212122222111121121111122112211112221212222211212122112222211111212211111111111111111111111111111111", "positions_angstrom": [[1.707, 5.437, 12.124], [3.71, 6.866, 12.902], [9.335, 9.818, 11.002], [1.202, 0.498, 10.367], [9.726, 5.287, 11.445], [9.713, 3.6, 13.825], [4.453, 9.65, 7.073], [1.38, 3.142, 19.294], [8.537, 1.467, 6.624], [8.363, 7.326, 10.601], [3.31, 5.554, 12.043], [7.376, 3.233, 5.312], [0.946, 4.693, 7.313], [3.645, 2.662, 12.802], [5.827, 0.005, 10.832], [6.876, 3.673, 9.235], [5.668, 2.308, 6.836], [5.391, 0.179, 12.366], [1.369, 2.105, 10.618], [7.638, 4.477, 6.352], [7.486, 4.756, 10.26], [6.96, 2.127, 9.744], [7.037, 1.801, 6.097], [3.736, 7.984, 9.132], [10.134, 2.279, 12.997], [10.347, 10.264, 9.835], [4.227, 7.091, 6.725], [0.634, 2.072, 6.905], [2.06, 8.692, 7.207], [6.084, 7.592, 13.679], [3.992, 4.23, 12.681], [3.822, 5.738, 10.509], [6.652, 10.447, 13.349], [10.586, 2.6, 11.481], [0.175, 7.681, 11.822], [10.15, 5.696, 7.337], [9.17, 8.328, 11.622], [1.544, 3.213, 7.643], [5.978, 0.838, 9.484], [6.539, 0.26, 5.72], [0.088, 8.867, 9.039], [5.784, 6.479, 8.702], [7.687, 3.846, 7.85], [4.573, 2.698, 7.962], [4.913, 7.898, 12.618], [4.727, 6.927, 9.858], [0.469, 8.68, 7.457], [9.09, 5.178, 6.212], [5.466, 7.63, 11.112], [5.279, 3.87, 8.877], [4.402, 9.447, 12.725], [10.352, 9.984, 6.681], [2.634, 2.312, 11.599], [7.897, 0.726, 14.035], [9.738, 0.863, 8.812], [0.278, 6.146, 12.336], [5.798, 6.813, 7.095], [8.751, 5.788, 10.253], [4.536, 1.378, 8.918], [9.944, 0.983, 7.211], [3.575, 8.362, 7.543], [7.408, 4.967, 14.12], [6.461, 5.6, 6.266], [3.184, 2.381, 14.358], [6.073, 9.755, 6.936], [4.906, 1.688, 12.597], [9.519, 5.755, 8.83], [6.605, 8.215, 6.784], [3.15, 3.108, 7.302], [6.627, 10.364, 8.352], [1.504, 2.949, 9.23], [10.481, 7.232, 6.94], [5.28, 1.645, 23.603], [0.794, 1.559, 13.86], [1.778, 8.366, 24.993], [1.775, 9.62, 23.41], [7.492, 2.951, 21.308], [7.026, 5.782, 23.893], [3.562, 3.245, 20.903], [1.78, 6.895, 23.605], [7.026, 4.407, 25.363], [8.774, 9.622, 23.41], [10.527, 5.783, 23.893], [5.279, 3.115, 24.995], [0.61, 8.288, 21.325], [1.827, 9.902, 21.195], [5.738, 10.016, 17.8], [3.962, 3.764, 18.021], [8.777, 6.898, 23.603], [8.908, 1.88, 16.924], [3.39, 5.83, 21.682], [1.78, 4.369, 23.413], [7.082, 1.182, 18.311], [6.856, 5.383, 21.836], [10.151, 3.367, 18.0], [9.274, 8.699, 21.511], [3.224, 2.219, 19.062], [3.529, 1.967, 25.42], [3.527, 4.408, 25.371], [3.513, 0.412, 21.831], [8.757, 4.8, 21.178], [10.523, 1.968, 25.42], [3.529, 7.218, 25.421], [3.564, 8.541, 20.992], [4.269, 6.411, 19.101], [2.123, 9.783, 17.591], [10.546, 5.548, 21.808], [7.027, 9.658, 25.368], [8.778, 1.65, 23.594], [5.278, 6.897, 23.601], [0.841, 5.157, 17.443], [10.525, 0.532, 23.894], [1.443, 4.124, 21.134], [7.026, 7.216, 25.42], [10.527, 7.218, 25.419], [5.283, 9.621, 23.408], [5.274, 4.37, 23.412], [3.527, 0.532, 23.893], [4.815, 0.774, 19.474], [10.527, 0.345, 21.815], [1.776, 1.645, 23.61], [5.662, 3.757, 21.444], [5.279, 8.366, 24.993], [6.535, 6.407, 17.878], [3.528, 9.659, 25.362], [8.777, 3.116, 24.989], [5.264, 10.094, 21.042], [9.181, 4.524, 19.275], [8.777, 4.374, 23.407], [7.032, 1.965, 25.418], [8.776, 8.367, 24.994], [10.526, 4.41, 25.364], [7.03, 0.53, 23.892], [1.622, 5.827, 19.788], [10.549, 10.093, 17.704], [7.62, 7.636, 18.86], [8.918, 1.486, 21.07], [2.099, 0.306, 19.448], [1.777, 3.118, 24.997], [0.828, 2.686, 16.281], [3.528, 5.78, 23.898], [10.522, 9.66, 25.365], [8.399, 7.116, 20.686], [9.558, 1.775, 19.249], [6.246, 8.925, 15.908], [6.082, 8.865, 19.646], [1.39, 7.781, 16.713], [3.99, 9.224, 17.55], [8.446, 8.398, 13.036], [8.859, 9.952, 20.057], [5.396, 4.901, 18.118], [0.818, 6.802, 18.038], [9.069, 4.483, 16.373], [1.953, 8.086, 19.081], [8.974, 5.059, 14.716], [8.432, 10.065, 15.028], [1.885, 1.572, 15.43], [5.558, 1.082, 16.419], [6.475, 3.764, 16.963], [7.012, 2.116, 16.689], [2.783, 1.325, 17.164], [10.207, 3.087, 21.452], [10.319, 6.123, 13.9], [6.006, 4.336, 19.629], [7.427, 8.403, 14.705], [7.004, 0.377, 21.758], [9.019, 0.21, 18.178], [9.647, 7.252, 18.303], [7.791, 9.29, 17.746], [8.292, 7.077, 15.435], [1.758, 10.314, 15.535], [7.373, 2.031, 14.85], [3.105, 6.912, 20.252], [8.878, 1.277, 12.905]]}, "run_times": ["melt and quench of 2 cells with the learned potential PET-MAD, 64 runs (174 atoms): 2,381 to 6,620 s each on 4 vCPUs (AMD EPYC, Intel Xeon).", "r²SCAN relaxation, 127 runs (174 atoms): 99 to 1,526 s each on 16 vCPUs (AMD EPYC, Intel Xeon).", "HSE06 single point, 4 runs (174 atoms): 614 to 946 s each on 16 vCPUs (AMD EPYC, Intel Xeon)."]}